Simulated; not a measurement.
{"series": "Crystals in Immm with 2+2 B and 1+2 X in the primitive cell (further candidates)", "what_changes": "the element X, and at times its site or the structure's type", "about": "These values are gathered from the members' own records, and the series may have further members that aren't given here. A pair of members is compared in the methods that have both. The methods disagree on it if two put it in opposite orders, each by more than any stated margin, and it's otherwise too close to tell if one is within that margin. Signs are counted likewise. A percentage is null where the mean size is within the margin. Agreement between methods doesn't show that they're right.", "quantities": [{"quantity": "the mean ρλ at 295 K, in 1e-16 Ω m²", "methods_and_checks": ["Plane-wave PAW DFT, on perfect crystals, each at its functional's own 0 K lattice."], "members": [{"member": "Ti3B4 (space group Immm)", "note": "In HSE06 the program warned of a possible lower state, with a gap or unpaired spins, though true metals can get that warning too. A search of the primitive cell found none.", "r²SCAN": 14.0, "PBEsol": 13.7, "RPBE": 14.1, "r²SCAN with spin–orbit coupling": 14.0, "LAK": 14.2, "TASK": 14.0, "HSE06": 14.8}, {"member": "V3B4 (space group Immm)", "note": "In HSE06 the program warned of a possible lower state, with a gap or unpaired spins, though true metals can get that warning too. A search of the primitive cell found none.", "r²SCAN": 9.37, "PBEsol": 9.01, "RPBE": 9.37, "r²SCAN with spin–orbit coupling": 9.4, "LAK": 9.44, "TASK": 9.44, "HSE06": 9.85}, {"member": "Nb3B4 (space group Immm)", "r²SCAN": 10.5, "PBEsol": 10.3, "RPBE": 10.5, "r²SCAN with spin–orbit coupling": 10.6, "LAK": 10.6, "TASK": 10.6, "HSE06": 10.7}, {"member": "Ta3B4 (space group Immm)", "r²SCAN": 10.6, "PBEsol": 10.4, "RPBE": 10.7, "r²SCAN with spin–orbit coupling": 11.3, "LAK": 10.8, "TASK": 10.7, "HSE06": 10.8}], "agreement": {"margin": 0.05, "all methods": {"on_each_member's_sign": {"agree": 4, "disagree": 0}, "on_each_pair's_order": {"agree": 6, "disagree": 0}}, "PBEsol against r²SCAN": {"on_each_member's_sign": {"agree": 4, "disagree": 0}, "on_each_pair's_order": {"agree": 6, "disagree": 0}, "mean_difference": -0.265, "mean_absolute_difference_as_percent_of_the_mean_size": 2.4, "mean_absolute_difference_in_changes_between_members_as_percent_of_their_mean_size": 4.1}, "RPBE against r²SCAN": {"on_each_member's_sign": {"agree": 4, "disagree": 0}, "on_each_pair's_order": {"agree": 6, "disagree": 0}, "mean_difference": 0.05, "mean_absolute_difference_as_percent_of_the_mean_size": 0.4, "mean_absolute_difference_in_changes_between_members_as_percent_of_their_mean_size": 2.9}, "r²SCAN with spin–orbit coupling against r²SCAN": {"on_each_member's_sign": {"agree": 4, "disagree": 0}, "on_each_pair's_order": {"agree": 6, "disagree": 0}, "mean_difference": 0.208, "mean_absolute_difference_as_percent_of_the_mean_size": 1.9, "mean_absolute_difference_in_changes_between_members_as_percent_of_their_mean_size": 15.5}, "LAK against r²SCAN": {"on_each_member's_sign": {"agree": 4, "disagree": 0}, "on_each_pair's_order": {"agree": 6, "disagree": 0}, "mean_difference": 0.143, "mean_absolute_difference_as_percent_of_the_mean_size": 1.3, "mean_absolute_difference_in_changes_between_members_as_percent_of_their_mean_size": 3.5}, "TASK against r²SCAN": {"on_each_member's_sign": {"agree": 4, "disagree": 0}, "on_each_pair's_order": {"agree": 6, "disagree": 0}, "mean_difference": 0.0675, "mean_absolute_difference_as_percent_of_the_mean_size": 0.6, "mean_absolute_difference_in_changes_between_members_as_percent_of_their_mean_size": 2.4}, "HSE06 against r²SCAN": {"on_each_member's_sign": {"agree": 4, "disagree": 0}, "on_each_pair's_order": {"agree": 6, "disagree": 0}, "mean_difference": 0.42, "mean_absolute_difference_as_percent_of_the_mean_size": 3.8, "mean_absolute_difference_in_changes_between_members_as_percent_of_their_mean_size": 14.9}}}, {"quantity": "the bulk's mean phonon-limited resistivity at 295 K, in µΩ cm", "methods_and_checks": ["Plane-wave PAW DFT, on perfect crystals, each at its functional's own 0 K lattice. The linearised Boltzmann equation was solved with harmonic phonons and their couplings from density-functional perturbation theory. It leaves out thermal expansion, anharmonicity, defects, and scattering by other electrons or by spins. A mean resistivity is that of the mean conductivity. A mean free path is the Fermi surface's ρλ over the resistivity, unless it's weighted by the current. This method missed its lab check. At room temperature the main method differed from the measured phonon-limited resistivities of 10 compounds by a factor of 1.6 on average (7 too low). Studies of one compound can differ by 70%. It differed from 16 less certain values, most of which include defects' resistance, by a factor of 1.9 on average (15 too low)."], "members": [{"member": "Ti3B4 (space group Immm)", "r²SCAN": 12.8, "PBEsol": 12.3, "RPBE": 13.7}, {"member": "V3B4 (space group Immm)", "r²SCAN": 9.96, "PBEsol": 8.97, "RPBE": 10.5}, {"member": "Nb3B4 (space group Immm)", "r²SCAN": 9.58, "PBEsol": 8.76, "RPBE": 10.1, "r²SCAN with spin–orbit coupling": 9.77}, {"member": "Ta3B4 (space group Immm)", "note": "There's no value in r²SCAN with spin–orbit coupling. It passed its time limit.", "r²SCAN": 9.39, "PBEsol": 8.82, "RPBE": 10.2}], "agreement": {"margin": 0.05, "all methods": {"on_each_member's_sign": {"agree": 4, "disagree": 0}, "on_each_pair's_order": {"agree": 5, "disagree": 1}}, "PBEsol against r²SCAN": {"on_each_member's_sign": {"agree": 4, "disagree": 0}, "on_each_pair's_order": {"agree": 5, "disagree": 1}, "mean_difference": -0.72, "mean_absolute_difference_as_percent_of_the_mean_size": 6.9, "mean_absolute_difference_in_changes_between_members_as_percent_of_their_mean_size": 16.2}, "RPBE against r²SCAN": {"on_each_member's_sign": {"agree": 4, "disagree": 0}, "on_each_pair's_order": {"agree": 5, "disagree": 1}, "mean_difference": 0.692, "mean_absolute_difference_as_percent_of_the_mean_size": 6.6, "mean_absolute_difference_in_changes_between_members_as_percent_of_their_mean_size": 13.3}}}, {"quantity": "the mean resistivity of a 10 nm square line with diffuse walls at 295 K, in µΩ cm", "methods_and_checks": ["Plane-wave PAW DFT, on perfect crystals, each at its functional's own 0 K lattice. Each film or square line is a flawless single crystal at 295 K, with the bulk's bands, and with walls that are assumed to scatter every electron diffusely. Grain boundaries, liners, surface states and confinement are left out, so the narrowest widths only show that model's limit. It's solved in the relaxation-time approximation, in which each state takes the transport time of the nearest patch of the Fermi surface in the bulk's full Boltzmann solution for scattering by phonons. A mean is over 192 evenly spread orientations, as for long grains in series. This model passed its lab check on elemental metals' films. With diffuse faces the main method differed from 16 measured rises in resistivity of thin single-crystal films, of 6 elemental metals and nearly all from one laboratory, by 39% on average (12 too low), where our limit for passing is 50%, and gave about half of the one magnet's. It differed from 12 less certain values by a factor of 1.5 on average. An earlier study of this model missed a stricter limit on more films. Lines are unchecked. No compound has a firm check."], "members": [{"member": "Ti3B4 (space group Immm)", "r²SCAN": 31.8, "PBEsol": 30.8, "RPBE": 32.8}, {"member": "V3B4 (space group Immm)", "r²SCAN": 19.1, "PBEsol": 17.8, "RPBE": 19.7}, {"member": "Nb3B4 (space group Immm)", "r²SCAN": 20.1, "PBEsol": 19.0, "RPBE": 20.6, "r²SCAN with spin–orbit coupling": 20.4}, {"member": "Ta3B4 (space group Immm)", "note": "There's no value in r²SCAN with spin–orbit coupling. It passed its time limit.", "r²SCAN": 20.1, "PBEsol": 19.2, "RPBE": 20.9}], "agreement": {"margin": 0.2, "all methods": {"on_each_member's_sign": {"agree": 4, "disagree": 0}, "on_each_pair's_order": {"agree": 5, "disagree": 0, "too_close_to_tell": 1}}, "PBEsol against r²SCAN": {"on_each_member's_sign": {"agree": 4, "disagree": 0}, "on_each_pair's_order": {"agree": 5, "disagree": 0, "too_close_to_tell": 1}, "mean_difference": -1.08, "mean_absolute_difference_as_percent_of_the_mean_size": 4.7, "mean_absolute_difference_in_changes_between_members_as_percent_of_their_mean_size": 3.4}, "RPBE against r²SCAN": {"on_each_member's_sign": {"agree": 4, "disagree": 0}, "on_each_pair's_order": {"agree": 5, "disagree": 0, "too_close_to_tell": 1}, "mean_difference": 0.725, "mean_absolute_difference_as_percent_of_the_mean_size": 3.2, "mean_absolute_difference_in_changes_between_members_as_percent_of_their_mean_size": 4.5}}}]}